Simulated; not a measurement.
{"molecule": "Ir(C5Me5)(C2H4)", "what": "How (ethylene)(pentamethylcyclopentadienyl)iridium ionises, takes up an electron and breaks into ions, in the gas", "formula": "C12H19Ir", "ligands": {"C5Me5": "pentamethylcyclopentadienyl", "C2H4": "ethylene"}, "about": "Each species is calculated as one molecule in vacuum, in its lowest form found. Molecules are chosen to fill series, and some have never been made.", "series": ["The ions of Ir(C2H4)X, in the gas", "The ions of Ir(C5Me5)L (L neutral), in the gas", "The ions of Ir(C5Me5)(C2H4)ₙ, in the gas", "Ions by the loss of X from Ir(C2H4)X, in the gas", "Ions by the loss of C5Me5 from Ir(C5Me5)L (L neutral), in the gas", "Ions by the loss of C5Me5 from Ir(C5Me5)(C2H4)ₙ, in the gas", "Ions by the loss of C2H4 from Ir(C2H4)X, in the gas", "Ions by the loss of L from Ir(C5Me5)L (L neutral), in the gas"], "method": {"program": "PySCF 2.15.1, with density fitting. Our own code converges most of its orbitals, by direct minimisation, moves the atoms, and does some of its sums in a faster order.", "structures": "Relaxed in ωB97X-D3(BJ) and def2-TZVP (def2-SVP on C and H past 12 atoms), with core potentials beyond Kr, and with diffuse s and p functions for an anion. Differences of its forces gave the harmonic vibrations. Hirshfeld's charges and spins rest on spherical, spin-restricted Hartree–Fock atoms in their ground configurations, with fractional fillings.", "search": "A neutral's shapes, conformers and spins were searched with the learned potential OrbMol-v2, and then with DFT. Each ion was relaxed in its likely spins, first in def2-SVP, from the neutral's structure, from forms that the potential proposed and, with up to 8 atoms, from stretched and bent ones. It's the lowest form that any start reached, even if its bonds changed. Other isomers weren't searched for, and may lie lower.", "energies": "Differences of single points on those structures, with all electrons and scalar relativity (X2C), in x2c-TZVPPall with diffuse s, p and d functions (on H, x2c-TZVPall with a diffuse s). Each electronic state is the lowest found in ωB97X-D3(BJ), and the other methods start from it. Open shells are unrestricted, and so is a singlet where that was found to lower it. The main method is ωB97M-V, whose VV10 term is added after convergence, and B2GP-PLYP is a double hybrid. Each species has the spin that is lowest in ωB97M-V, unless all three other functionals put another lower. PBE0, and r²SCAN more so, tend to spread a hole or an extra electron too widely, which makes such ions too stable. An anion counts only if it holds its electron, in ωB97M-V and at its own structure, since the energy of one that doesn't depends on the basis.", "shared_terms": "Every method's value includes the same spin–orbit shift, from two-component X2C with Boettger's screening, in a split-valence basis, with 30% exact and 70% non-collinear Slater exchange, whose spin part is scaled where a transition metal's spin would otherwise change. In tests that scaling itself lowered a state by up to 0.14 eV (2% of an ionisation energy), and which states had it isn't recorded. The shift can also miss much of a degenerate level's lowering, which matters most in small radicals of heavy metals. Adiabatic values and thresholds are for 0 K, with the same unscaled zero-point energies. Vertical ones have none. An affinity is positive where the anion lies below the neutral.", "neutrals_whose_search_was_refined_in_PBE0-D3(BJ)_in_dft": ["Ir(C5Me5)(C2H4)", "C5Me5", "Ir(C5Me5)", "C2H4"]}, "checks_against_measurements": ["On 24 measured vertical ionisation energies of transition metals' compounds (d⁰ and d¹⁰ halides and oxides, metallocenes and two carbonyls), ωB97M-V is off by a mean of 0.22 eV (2.3%), which passes the limit of 5% that was set beforehand, as do its trends. It had no case like this one, so this counts as unchecked.", "On 23 measured adiabatic ionisation energies of transition metals' compounds (small oxides, carbonyls, Cp compounds and three monofluorides), ωB97M-V is off by a mean of 0.22 eV (2.9%), which passes the limit of 5% that was set beforehand, as do its trends. It had no case like this one, so this counts as unchecked.", "On 36 measured adiabatic electron affinities of transition metals' compounds (mostly oxides and carbonyls, with only two halides), ωB97M-V is off by a mean of 0.20 eV (9.8%), which passes the limit of 12% that was set beforehand, as do its trends. It had no case like this one, so this counts as unchecked.", "On 14 measured vertical detachment energies (two thirds of them of metal halides' closed-shell anions), ωB97M-V is off by a mean of 0.13 eV (2.7%), but that is too few to judge. It gave no value for 1 more. Its mean signed error is -2.0%, and its largest is 0.22 eV. Its differences between related molecules are 17% off, and 5 of the 5 that are clearly not zero have the right sign. The other methods' mean errors are PBE0-D3(BJ) 11.1% on 14, r²SCAN-D4 15.0% on 14, B2GP-PLYP-D3(BJ) 5.4% on 14, CCSD(T) 1.2% on 14.", "On 16 measured thresholds of dissociative ionisation (of halomethanes, three hydrides and three carbonyls), ωB97M-V is off by a mean of 0.25 eV (2.1%), which passes the limit of 3% that was set beforehand, as do its trends. It had no case like this one, so this counts as unchecked.", "Vertical affinities and the other thresholds have no check of their own."], "check_of_the_search": "120 of these molecules, of up to 25 atoms, were drawn at random and calculated again from other starts, with twice the search. Of 63 main-group ones, 59 kept their ionisation energies and adiabatic affinity within 0.05 eV (about 0.5% of an ionisation energy), and in 1 a value changed by over 0.2 eV or only one search found the ion. Of 57 with a transition metal, 54 kept their ionisation energies and adiabatic affinity within 0.05 eV (about 0.5% of an ionisation energy), and in none a value changed by over 0.2 eV or only one search found the ion.", "check_in_a_second_code": "Psi4 1.11 repeated ωB97M-V's single points for 56 small molecules drawn at random, from its own first guess and with no search for the electronic state. Of 99 adiabatic ionisation energies and affinities, 88 agree within 0.02 eV (about 0.2% of an ionisation energy, or 1% of an affinity), and 9 differ by over 0.1 eV. In 8 of those Psi4's total energies are the higher, as they would be if it stopped in a higher state. The median difference is 0.3 meV. ", "doubts": ["Some of these results are doubtful; see the notes after them."], "ionisation": {"vertical_ionisation_energy": {"eV": {"ωB97M-V": 6.59, "PBE0-D3(BJ)": 6.46, "r²SCAN-D4": 6.36, "B2GP-PLYP-D3(BJ)": 6.53}, "agreement": "They agree on its sign, and span 0.23 eV (3% of ωB97M-V's).", "of_which_eV": {"spin–orbit": -0.03}}, "adiabatic_ionisation_energy": {"eV": {"ωB97M-V": 6.15, "PBE0-D3(BJ)": 6.08, "r²SCAN-D4": 6.0, "B2GP-PLYP-D3(BJ)": 6.1}, "agreement": "They agree on its sign, and span 0.15 eV (2% of ωB97M-V's).", "of_which_eV": {"zero-point": 0.02, "spin–orbit": 0.01}}, "the_ion's_relaxation_from_the_neutral's_structure_in_ωB97M-V_eV": -0.5, "the_orbital_that_is_emptied_in_ωB97M-V": {"percent_on": {"C 2p": 54, "Ir 5d": 37, "H 1s": 6}, "rms_radius_Å": 2.0, "without_that_electron_it_is_a": "doublet"}}, "attachment": {"vertical_electron_affinity": {"eV": {"ωB97M-V": 0.29, "PBE0-D3(BJ)": 0.28, "r²SCAN-D4": 0.33, "B2GP-PLYP-D3(BJ)": 0.3}, "agreement": "They agree on its sign, and span 0.05 eV (17% of ωB97M-V's).", "of_which_eV": {"spin–orbit": -0.04}}, "adiabatic_electron_affinity": {"eV": {"ωB97M-V": 0.65, "PBE0-D3(BJ)": 0.59, "r²SCAN-D4": 0.65, "B2GP-PLYP-D3(BJ)": 0.57}, "agreement": "They agree on its sign, and span 0.08 eV (12% of ωB97M-V's).", "of_which_eV": {"zero-point": 0.1, "spin–orbit": -0.04}}, "anion's_vertical_detachment_energy": {"eV": {"ωB97M-V": 0.81, "PBE0-D3(BJ)": 0.77, "r²SCAN-D4": 0.79, "B2GP-PLYP-D3(BJ)": 0.75}, "agreement": "They agree on its sign, and span 0.06 eV (7% of ωB97M-V's).", "of_which_eV": {"spin–orbit": -0.06}}, "the_ion's_relaxation_from_the_neutral's_structure_in_ωB97M-V_eV": -0.26, "the_extra_electron's_orbital_in_the_relaxed_anion_in_ωB97M-V": {"percent_on": {"Ir 5d": 52, "C 2p": 33, "H 1s": 8}, "rms_radius_Å": 1.9, "without_that_electron_it_is_a": "singlet"}}, "breaking": {"a_threshold_is": "The least energy that an electron has to bring, for two parts at rest in their lowest forms. An ion can appear later than that, since no barrier or rate of breaking is calculated, and attachment happens only at the molecule's resonances, which aren't calculated either. A negative threshold means that the step gives out energy. To break a bond into neutrals or an ion pair, an electron usually has to excite the molecule first, which can take several eV more than the energy given. Only the breaks that are listed were calculated, and another, such as one within a ligand or the loss of H2 or HX, may need less.", "breaks": [{"parts": [{"species": "Ir(C2H4)", "name": "(ethylene)iridium", "spins": {"Ir(C2H4)": "doublet", "Ir(C2H4)⁺": "triplet", "Ir(C2H4)⁻": "singlet"}, "in_ωB97M-V_eV": {"adiabatic ionisation energy": 7.45, "adiabatic electron affinity": 0.48}}, {"species": "C5Me5", "name": "pentamethylcyclopentadienyl radical", "spins": {"C5Me5": "doublet", "C5Me5⁺": "triplet", "C5Me5⁻": "singlet"}, "in_ωB97M-V_eV": {"adiabatic ionisation energy": 6.84, "adiabatic electron affinity": 1.26}}], "thresholds": [{"bond dissociation energy at 0 K": "Ir(C5Me5)(C2H4) → Ir(C2H4) + C5Me5", "eV": {"ωB97M-V": 4.03, "PBE0-D3(BJ)": 4.04, "r²SCAN-D4": 3.99, "B2GP-PLYP-D3(BJ)": 4.4}, "agreement": "They agree on its sign, and span 0.41 eV (10% of ωB97M-V's).", "of_which_eV": {"zero-point": -0.13, "spin–orbit": -0.1}}, {"dissociative ionisation": "e⁻ + Ir(C5Me5)(C2H4) → Ir(C2H4)⁺ + C5Me5 + 2 e⁻", "eV": {"ωB97M-V": 11.48, "PBE0-D3(BJ)": 11.52, "r²SCAN-D4": 11.55, "B2GP-PLYP-D3(BJ)": 12.05}, "agreement": "They agree on its sign, and span 0.57 eV (5% of ωB97M-V's).", "of_which_eV": {"zero-point": -0.12, "spin–orbit": -0.16}, "dissociation_energy_of_Ir(C5Me5)(C2H4)⁺_into_these_in_ωB97M-V_eV": 5.33}, {"dissociative ionisation": "e⁻ + Ir(C5Me5)(C2H4) → Ir(C2H4) + C5Me5⁺ + 2 e⁻", "eV": {"ωB97M-V": 10.87, "PBE0-D3(BJ)": 10.74, "r²SCAN-D4": 10.59, "B2GP-PLYP-D3(BJ)": 11.11}, "agreement": "They agree on its sign, and span 0.52 eV (5% of ωB97M-V's).", "of_which_eV": {"zero-point": -0.11, "spin–orbit": -0.1}, "dissociation_energy_of_Ir(C5Me5)(C2H4)⁺_into_these_in_ωB97M-V_eV": 4.72}, {"dissociative attachment": "e⁻ + Ir(C5Me5)(C2H4) → Ir(C2H4)⁻ + C5Me5", "eV": {"ωB97M-V": 3.55, "PBE0-D3(BJ)": 3.4, "r²SCAN-D4": 3.23, "B2GP-PLYP-D3(BJ)": 3.95}, "agreement": "They agree on its sign, and span 0.72 eV (20% of ωB97M-V's).", "of_which_eV": {"zero-point": -0.17, "spin–orbit": 0.07}, "dissociation_energy_of_Ir(C5Me5)(C2H4)⁻_into_these_in_ωB97M-V_eV": 4.2}, {"dissociative attachment": "e⁻ + Ir(C5Me5)(C2H4) → Ir(C2H4) + C5Me5⁻", "eV": {"ωB97M-V": 2.77, "PBE0-D3(BJ)": 2.85, "r²SCAN-D4": 2.83, "B2GP-PLYP-D3(BJ)": 3.09}, "agreement": "They agree on its sign, and span 0.32 eV (12% of ωB97M-V's).", "of_which_eV": {"zero-point": -0.17, "spin–orbit": -0.1}, "dissociation_energy_of_Ir(C5Me5)(C2H4)⁻_into_these_in_ωB97M-V_eV": 3.42}, {"ion pair": "e⁻ + Ir(C5Me5)(C2H4) → Ir(C2H4)⁺ + C5Me5⁻ + e⁻", "eV": {"ωB97M-V": 10.22, "PBE0-D3(BJ)": 10.33, "r²SCAN-D4": 10.39, "B2GP-PLYP-D3(BJ)": 10.74}, "agreement": "They agree on its sign, and span 0.52 eV (5% of ωB97M-V's).", "of_which_eV": {"zero-point": -0.16, "spin–orbit": -0.16}}]}, {"parts": [{"species": "Ir(C5Me5)", "name": "(pentamethylcyclopentadienyl)iridium", "spins": {"Ir(C5Me5)": "triplet", "Ir(C5Me5)⁺": "doublet", "Ir(C5Me5)⁻": "quartet"}, "in_ωB97M-V_eV": {"adiabatic ionisation energy": 5.66, "adiabatic electron affinity": 0.89}}, {"species": "C2H4", "name": "ethylene", "spins": {"C2H4": "singlet", "C2H4⁺": "doublet"}, "in_ωB97M-V_eV": {"adiabatic ionisation energy": 10.23}, "notes": ["No form of C2H4⁻ was found that holds its electron and lies less than 1 eV above C2H4, in ωB97X-D3(BJ) and without zero-point energy."]}], "thresholds": [{"bond dissociation energy at 0 K": "Ir(C5Me5)(C2H4) → Ir(C5Me5) + C2H4", "eV": {"ωB97M-V": 2.96, "PBE0-D3(BJ)": 3.08, "r²SCAN-D4": 2.99, "B2GP-PLYP-D3(BJ)": 3.19}, "agreement": "They agree on its sign, and span 0.23 eV (8% of ωB97M-V's).", "of_which_eV": {"zero-point": -0.11, "spin–orbit": -0.11}}, {"dissociative ionisation": "e⁻ + Ir(C5Me5)(C2H4) → Ir(C5Me5)⁺ + C2H4 + 2 e⁻", "eV": {"ωB97M-V": 8.62, "PBE0-D3(BJ)": 8.73, "r²SCAN-D4": 8.71, "B2GP-PLYP-D3(BJ)": 8.77}, "agreement": "They agree on its sign, and span 0.15 eV (2% of ωB97M-V's).", "of_which_eV": {"zero-point": -0.08, "spin–orbit": -0.07}, "dissociation_energy_of_Ir(C5Me5)(C2H4)⁺_into_these_in_ωB97M-V_eV": 2.47}, {"dissociative ionisation": "e⁻ + Ir(C5Me5)(C2H4) → Ir(C5Me5) + C2H4⁺ + 2 e⁻", "eV": {"ωB97M-V": 13.2, "PBE0-D3(BJ)": 13.29, "r²SCAN-D4": 13.16, "B2GP-PLYP-D3(BJ)": 13.47}, "agreement": "They agree on its sign, and span 0.31 eV (2% of ωB97M-V's).", "of_which_eV": {"zero-point": -0.17, "spin–orbit": -0.11}, "dissociation_energy_of_Ir(C5Me5)(C2H4)⁺_into_these_in_ωB97M-V_eV": 7.05}, {"dissociative attachment": "e⁻ + Ir(C5Me5)(C2H4) → Ir(C5Me5)⁻ + C2H4", "eV": {"ωB97M-V": 2.07, "PBE0-D3(BJ)": 2.23, "r²SCAN-D4": 2.08, "B2GP-PLYP-D3(BJ)": 2.34}, "agreement": "They agree on its sign, and span 0.27 eV (13% of ωB97M-V's).", "of_which_eV": {"zero-point": -0.14, "spin–orbit": -0.01}, "dissociation_energy_of_Ir(C5Me5)(C2H4)⁻_into_these_in_ωB97M-V_eV": 2.72}, {"ion pair": "e⁻ + Ir(C5Me5)(C2H4) → Ir(C5Me5)⁻ + C2H4⁺ + e⁻", "eV": {"ωB97M-V": 12.31, "PBE0-D3(BJ)": 12.44, "r²SCAN-D4": 12.25, "B2GP-PLYP-D3(BJ)": 12.62}, "agreement": "They agree on its sign, and span 0.37 eV (3% of ωB97M-V's).", "of_which_eV": {"zero-point": -0.2, "spin–orbit": -0.01}}]}], "notes": ["In ωB97M-V the lowest dissociative ionisation here is e⁻ + Ir(C5Me5)(C2H4) → Ir(C5Me5)⁺ + C2H4 + 2 e⁻, at 8.62 eV. It's the lowest in the other methods too.", "In ωB97M-V the lowest dissociative attachment here is e⁻ + Ir(C5Me5)(C2H4) → Ir(C5Me5)⁻ + C2H4, at 2.07 eV. It's the lowest in the other methods too."]}, "structures": [{"species": "Ir(C5Me5)(C2H4)", "spin": "singlet", "in_ωB97X-D3(BJ)": {"parts": [{"part": "Ir", "count": 1, "Hirshfeld_charge_e": 0.14}, {"part": "C5Me5", "count": 1, "distances_Å": {"Ir–C": [2.057, 2.208, 2.208, 2.23, 2.231]}, "Hirshfeld_charge_e": 0.1}, {"part": "C2H4", "count": 1, "distances_Å": {"Ir–C": [2.067, 2.067]}, "Hirshfeld_charge_e": -0.23}], "angles_degrees": {"C2H4–Ir–C5Me5": [158]}, "zero_point_energy_eV": 7.548, "atoms_Å": "Ir 0.000 0.000 0.000; C 0.446 -1.329 3.038; C 0.383 -0.089 2.196; C 1.543 0.510 1.528; C 2.934 -0.044 1.605; C 1.134 1.686 0.864; C 1.987 2.677 0.131; C -0.322 1.759 1.017; C -1.186 2.877 0.518; C -0.752 0.713 1.950; C -2.135 0.550 2.503; H 1.082 -2.094 2.569; H 0.868 -1.107 4.033; H -0.553 -1.765 3.180; H 3.570 0.361 0.806; H 3.402 0.202 2.574; H 2.931 -1.140 1.507; H 2.245 3.532 0.780; H 2.923 2.216 -0.214; H 1.465 3.069 -0.754; H -1.198 3.710 1.242; H -0.814 3.262 -0.442; H -2.220 2.537 0.369; H -2.285 1.194 3.387; H -2.894 0.819 1.755; H -2.322 -0.490 2.804; C -1.379 -0.671 -1.386; C -0.221 -0.071 -2.054; H -2.358 -0.177 -1.405; H -1.468 -1.767 -1.429; H -0.310 0.884 -2.586; H 0.480 -0.758 -2.552"}}, {"species": "Ir(C5Me5)(C2H4)⁺", "spin": "doublet", "⟨S²⟩_in_ωB97M-V": 0.76, "spins_relaxed": ["doublet", "quartet"], "starts_relaxed": {"by the learned potential": 32, "by DFT": 4}, "in_ωB97X-D3(BJ)": {"parts": [{"part": "Ir", "count": 1, "Hirshfeld_charge_e": 0.27, "Hirshfeld_spin": 0.6}, {"part": "C5Me5", "count": 1, "distances_Å": {"Ir–C": [2.1, 2.18, 2.19, 2.213, 2.219]}, "Hirshfeld_charge_e": 0.62, "Hirshfeld_spin": 0.24}, {"part": "C2H4", "count": 1, "distances_Å": {"Ir–C": [2.119, 2.153]}, "Hirshfeld_charge_e": 0.11, "Hirshfeld_spin": 0.15}], "angles_degrees": {"C2H4–Ir–C5Me5": [148]}, "zero_point_energy_eV": 7.569, "atoms_Å": "Ir 0.000 0.000 0.000; C 0.720 -1.412 2.869; C 0.661 -0.145 2.072; C 1.772 0.376 1.271; C 3.101 -0.291 1.130; C 1.367 1.605 0.691; C 2.194 2.516 -0.160; C -0.028 1.814 1.058; C -0.860 2.996 0.679; C -0.419 0.775 2.005; C -1.731 0.701 2.721; H 1.239 -2.207 2.317; H 1.275 -1.236 3.805; H -0.284 -1.772 3.130; H 3.645 0.073 0.248; H 3.717 -0.082 2.020; H 2.994 -1.382 1.048; H 2.705 3.254 0.479; H 2.961 1.963 -0.719; H 1.575 3.071 -0.878; H -0.700 3.804 1.411; H -0.587 3.378 -0.313; H -1.929 2.746 0.676; H -1.695 1.332 3.625; H -2.554 1.064 2.091; H -1.963 -0.325 3.033; C -0.776 -0.507 -1.906; C 0.360 0.309 -2.100; H -1.790 -0.112 -2.033; H -0.681 -1.598 -2.011; H 0.245 1.364 -2.369; H 1.319 -0.142 -2.382"}}, {"species": "Ir(C5Me5)(C2H4)⁻", "spin": "doublet", "⟨S²⟩_in_ωB97M-V": 0.75, "starts_relaxed": {"by the learned potential": 28, "by DFT": 2}, "in_ωB97X-D3(BJ)": {"parts": [{"part": "Ir", "count": 1, "Hirshfeld_charge_e": 0.02, "Hirshfeld_spin": 0.72}, {"part": "C5Me5", "count": 1, "distances_Å": {"Ir–C": [2.238, 2.246, 2.25, 2.25, 2.252]}, "Hirshfeld_charge_e": -0.54, "Hirshfeld_spin": 0.21}, {"part": "C2H4", "count": 1, "distances_Å": {"Ir–C": [2.074, 2.075]}, "Hirshfeld_charge_e": -0.48, "Hirshfeld_spin": 0.07}], "angles_degrees": {"C2H4–Ir–C5Me5": [169]}, "zero_point_energy_eV": 7.444, "atoms_Å": "Ir 0.000 0.000 0.000; C 2.022 2.037 1.736; C 1.061 1.880 0.591; C 1.421 1.566 -0.767; C 2.815 1.368 -1.291; C 0.217 1.607 -1.554; C 0.132 1.405 -3.040; C -0.877 1.956 -0.685; C -2.301 2.182 -1.106; C -0.355 2.128 0.646; C -1.128 2.607 1.842; H 2.880 1.357 1.627; H 2.417 3.071 1.803; H 1.537 1.799 2.695; H 3.462 0.904 -0.529; H 2.818 0.698 -2.165; H 3.288 2.323 -1.597; H -0.848 0.995 -3.327; H 0.894 0.688 -3.382; H 0.280 2.350 -3.599; H -2.996 1.917 -0.295; H -2.492 3.238 -1.383; H -2.561 1.556 -1.973; H -2.170 2.254 1.806; H -0.690 2.220 2.776; H -1.148 3.713 1.912; C -1.076 -1.678 0.576; C -0.029 -2.034 -0.404; H -0.947 -2.029 1.614; H -2.133 -1.742 0.268; H 0.826 -2.633 -0.044; H -0.335 -2.354 -1.414"}}], "notes_on_the_results": {"doubts": ["The triplet of Ir(C2H4)⁻ lies too close to its singlet to be sure of its spin.", "In ωB97M-V, Ir(C2H4)⁻ is a mixture of spins (⟨S²⟩ is 0.20, against 0.00 for a pure singlet), and no energy is corrected for that.", "The methods disagree on the spin of Ir(C5Me5): the singlet is lower in B2GP-PLYP-D3(BJ), by up to 0.15 eV. The relaxed Ir(C5Me5) is taken as the triplet in every method."]}, "run_times": ["ωB97X-D3(BJ) relaxations of a neutral species, with its vibrations, and its single points in four functionals and with spin–orbit coupling, and its ions at that structure, its Hartree–Fock orbitals and its dipole in small fields, in PySCF, 2 runs (26 to 32 atoms): 3,045 to 3,844 s each on 16 vCPUs (AMD EPYC).", "search over the ions' shapes, conformers and spins, with the learned potential OrbMol-v2, 5 runs (6 to 32 atoms): 25 to 186 s each on 4 vCPUs (AMD EPYC, Intel Xeon).", "ωB97X-D3(BJ) relaxations of a cation, with its vibrations, and its single points in four functionals and with spin–orbit coupling, in PySCF, 2 runs (26 to 32 atoms): 1,542 to 4,031 s each on 16 vCPUs (AMD EPYC).", "ωB97X-D3(BJ) relaxations of an anion, with its vibrations, and its single points in four functionals and with spin–orbit coupling, in PySCF, 2 runs (26 to 32 atoms): 3,663 to 4,550 s each on 16 vCPUs (AMD EPYC).", "search over shapes, conformers and spins, with the learned potential OrbMol-v2 (7 atoms): 26 s on 4 vCPUs (AMD EPYC).", "ωB97X-D3(BJ) relaxations of a neutral species, with its vibrations, and its single points in four functionals and with spin–orbit coupling, and its ions at that structure, its Hartree–Fock orbitals and its dipole in small fields, in PySCF, 2 runs (6 to 7 atoms): 58 to 1,186 s each on 4 vCPUs (AMD EPYC).", "ωB97X-D3(BJ) relaxations of a cation, with its vibrations, and its single points in four functionals and with spin–orbit coupling, in PySCF, 2 runs (6 to 7 atoms): 63 to 849 s each on 4 vCPUs (AMD EPYC).", "ωB97X-D3(BJ) relaxations of an anion, with its vibrations, and its single points in four functionals and with spin–orbit coupling, in PySCF (7 atoms): 897 s on 4 vCPUs (AMD EPYC).", "ωB97X-D3(BJ) relaxations of a neutral species, with its vibrations, and its single points in four functionals and with spin–orbit coupling, and its ions at that structure, its Hartree–Fock orbitals and its dipole in small fields, in PySCF (25 atoms): 2,127 s on 8 vCPUs (AMD EPYC).", "ωB97X-D3(BJ) relaxations of a cation, with its vibrations, and its single points in four functionals and with spin–orbit coupling, in PySCF (25 atoms): 1,708 s on 8 vCPUs (AMD EPYC).", "ωB97X-D3(BJ) relaxations of an anion, with its vibrations, and its single points in four functionals and with spin–orbit coupling, in PySCF (25 atoms): 1,566 s on 8 vCPUs (AMD EPYC).", "ωB97X-D3(BJ) relaxations of an anion, in PySCF (6 atoms): 246 s on 4 vCPUs (Intel Xeon)."]}